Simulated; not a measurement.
{"formula": "Sr2AgO3", "space_group": "Immm", "property": "electric field gradients and quadrupole couplings", "method": {"name": "r²SCAN", "program": "dft", "known_error": "In our tests on 74 crystals, 83 quadrupole couplings of various elements lay typically 10% from the measured ones, and within 25% four times in five, though small ones can be far off."}, "notes": ["The gradients are for atoms at rest. Vzz is the tensor's principal value of largest size. A coupling is the size of eQVzz/h, for the isotope's tabulated quadrupole moment Q (Stone, IAEA, INDC(NDS)-0833, 2021). A site's number counts its element's sites in the structure's order."], "caution": "Some of these results are doubtful; see the notes after them.", "values": {"sites": {"Ag": {"Vzz_1e21_V_per_m2": 17.1, "asymmetry": 0.05}, "Sr": {"Vzz_1e21_V_per_m2": -3.25, "asymmetry": 0.42, "isotope": "87Sr", "quadrupole_coupling_size_MHz": 23.9, "highest_NQR_line_MHz": 3.93}, "O1": {"Vzz_1e21_V_per_m2": 14.2, "asymmetry": 0.2, "Vzz_axis": "along b (towards a neighbouring Ag)", "isotope": "17O", "quadrupole_coupling_size_MHz": 8.82, "highest_NQR_line_MHz": 2.62}, "O2": {"Vzz_1e21_V_per_m2": 7.63, "asymmetry": 0.01, "Vzz_axis": "along c (towards a neighbouring Ag)", "isotope": "17O", "quadrupole_coupling_size_MHz": 4.73, "highest_NQR_line_MHz": 1.42}}}, "structure": {"cell": {"a": 3.466, "b": 4.157, "c": 13.043}, "sites": [["Ag", "2a", 0, 0, 0], ["Sr", "4i", 0, 0, 0.3511], ["O", "2d", 0.5, 0, 0.5], ["O", "4i", 0, 0, 0.1634]], "relaxed_in": "r²SCAN", "starting_structure": "a calculated one, made by putting other elements into a structure from the Materials Project or the Crystallography Open Database and relaxing it with the learned potential PET-OMat"}, "ground_state": {"method": "r²SCAN", "program": "dft", "energy_above_hull_meV_per_atom": 0, "magnetic_order": "none"}, "notes_on_the_results": {"notes": ["By Löwdin's projections, O1's p orbital along the axis of Vzz holds 1.46 electrons, and the two across it 1.77 each on average; O2's p orbital along the axis of Vzz holds 1.54 electrons, and the two across it 1.73 each on average. These counts move charge from anions to cations, so they compare only between sites with like neighbours, and to about 0.03 electron. In our tests such counts followed large changes of a gradient, but not always those of about 10%.", "At Ag and Sr, a coarser mesh of k-points may change the gradient by up to a quarter, or by 0.04 × 10²¹ V/m² where it is small.", "The remaining notes are on the crystal's structure and ground state.", "By the formula's charges, there are holes on its Ag or its anions, which r²SCAN may spread too far. So the real crystal may have moments or a gap, as most other salts with such holes do in our calculations."]}, "run_times": {"this_property": ["r²SCAN single point with electric field gradients (6 atoms, 4,500 k-points): 12 s on 16 vCPUs (AMD EPYC).", "r²SCAN single point with electric field gradients (6 atoms, 1,875 k-points): 21 s on 4 vCPUs (AMD EPYC).", "r²SCAN single point (6 atoms, 972 k-points): 16 s on 4 vCPUs (AMD EPYC).", "Together these used 5.7 vCPU-minutes."]}}